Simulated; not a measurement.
{"formula": "K2TlRh3F12", "space_group": "R-3m", "property": "electric field gradients and quadrupole couplings", "method": {"name": "r²SCAN", "program": "dft", "known_error": "In our tests on 74 crystals, 83 quadrupole couplings of various elements lay typically 10% from the measured ones, and within 25% four times in five, though small ones can be far off."}, "notes": ["The gradients are for atoms at rest. Vzz is the tensor's principal value of largest size. A coupling is the size of eQVzz/h, for the isotope's tabulated quadrupole moment Q (Stone, IAEA, INDC(NDS)-0833, 2021). A site's number counts its element's sites in the structure's order.", "Spin–orbit coupling is left out, which can move the gradients at and beside Tl. In our tests it moved some heavy elements' by next to nothing, and Bi's in Bi₂Se₃ by over half.", "We haven't compared a gradient at Tl with measurement, so the known error doesn't cover it.", "The remaining notes are on the crystal's structure and ground state.", "In our tests on compounds of Rh, Ir, Pd, Pt or Au with oxygen or a halogen, the gap in r²SCAN was typically 30 to 50% narrower than HSE06's, which may itself be too wide."], "structure": {"cell": {"a": 7.325, "c": 18.51}, "sites": [["K", "6c", 0, 0, 0.3735], ["Tl", "3a", 0, 0, 0], ["Rh", "9d", 0.5, 0, 0.5], ["F", "18h", 0.1367, 0.8633, 0.1449], ["F", "18h", 0.1366, 0.8634, 0.7295]], "relaxed_in": "r²SCAN", "starting_structure": "a calculated one from the Alexandria database"}, "values": {"sites": {"K": {"Vzz_1e21_V_per_m2": -1.69, "asymmetry": 0.0, "Vzz_axis": "along c", "isotope": "39K", "quadrupole_coupling_size_MHz": 2.46, "highest_NQR_line_MHz": 1.23}, "Tl": {"Vzz_1e21_V_per_m2": 9.3, "asymmetry": 0.0}, "Rh": {"Vzz_1e21_V_per_m2": -12.4, "asymmetry": 0.06}, "F1": {"Vzz_1e21_V_per_m2": 16.2, "asymmetry": 0.71}, "F2": {"Vzz_1e21_V_per_m2": 16.6, "asymmetry": 0.01}}}, "ground_state": {"method": "r²SCAN", "program": "dft", "energy_above_hull_meV_per_atom": 30, "magnetic_order": "none"}, "run_times": {"this_property": ["r²SCAN single point with electric field gradients (18 atoms, 5×5×5 k-mesh): 16 s on 4 vCPUs (Intel Xeon)."]}}